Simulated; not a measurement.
{"formula": "La4Pd12Si", "space_group": "Im-3m", "property": "optical response and colour of a metal", "method": {"name": "r²SCAN", "program": "dft", "known_error": "In our tests on 21 metals, its reflectance near 633 nm missed the measured one by 4 percentage points in the median, but by 19 to 28 in copper, TiN and AuAl₂, and in an earlier test by 38 in VN."}, "notes": ["The spectrum is that of independent particles, without local fields or spin–orbit coupling. The free electrons' damping isn't calculated, but taken as 0.1 eV. The transitions between bands are smeared by 0.1 eV, and their lifetimes, which would smooth peaks and dips, are left out.", "A reflectance is a flat surface's at normal incidence, and the colour is that of its mirror reflection in daylight. They and ε are means over polarisations. The film is free-standing and has that mean ε, and the sunlight is AM1.5G. The sphere is far smaller than the wavelength, and a value for a range is a mean over photon energy. The dip is the lowest clear local minimum from 390 to 750 nm, and its place is only rough.", "r²SCAN misplaces the f levels of La, so the transitions from or to them are unreliable.", "The lowest plasmon is taken as the first energy at which ε₁ rises through zero with an ε₂ under 2, or under 5 if that zero is sharp. The strongest peak of energy loss can lie far higher. Over 8 eV ε₁ often grazes zero, so the plasmon can be many eV wide, and another zero could have counted. Its energy hasn't been tested against measurement."], "values": {"unscreened_plasma_energy_of_free_electrons_eV": 3.36, "lowest_plasmon_eV": 10.62, "interband_onset_eV": null, "reflectance_percent": {"450 nm": 48, "550 nm": 47, "633 nm": 43, "650 nm": 43}, "permittivity_at_633_nm": {"ε1": 9.5, "ε2": 14}, "dip_in_reflectance": {"wavelength_nm": 670, "reflectance_percent": 42}, "interband_ε2": {"0.5 eV": 40, "0.75 eV": 24, "1 eV": 19, "1.25 eV": 23, "1.5 eV": 16, "2 eV": 15, "3 eV": 17, "5 eV": 9.5}, "colour_CIELAB": {"L*": 73, "a*": -2, "b*": -3, "C*": 3}, "sunlight_absorbed_by_an_opaque_piece_percent": 51, "daylight_through_a_10_nm_film_percent": 25, "absorption_of_a_small_sphere_in_water_um2_per_um3": {"400 to 700 nm": 11, "700 to 1350 nm": 6.2}, "mean_interband_ε2_from_800_to_2500_nm": 23}, "structure": {"cell": {"a": 8.574}, "sites": [["La", "8c", 0.25, 0.25, 0.25], ["Pd", "12d", 0.25, 0, 0.5], ["Pd", "12e", 0.2814, 0, 0], ["Si", "2a", 0, 0, 0]], "relaxed_in": "r²SCAN", "starting_structure": "a guess, made by putting other elements into another crystal's structure, and relaxing or resizing it with learned potentials"}, "ground_state": {"method": "r²SCAN", "program": "dft", "energy_above_hull_meV_per_atom": 0, "magnetic_order": "none"}, "notes_on_the_results": {"notes": ["The mean ε₁ first rises through zero at 0.86 eV, but with an ε₂ of 22 that is too damped to count as a plasmon. The lowest zero that is sharp, or has little loss, is the plasmon at 10.62 eV.", "Up to 8 eV, the mean ε₂ of the transitions between bands has a local peak of 19 at 2.6 eV. It is already over 1 at 0.3 eV, the lowest energy that is looked at, so no onset is given. A clear window, in which it stays under 1 just above the plasmon, is looked for only where the plasmon lies under 5 eV.", "The absorption of a small sphere of it in water has no strong, clear peak between 0.5 and 5 eV, but rises to 56 μm² per μm³ by 5 eV. The sphere's plasmon needs ε₁ near −3.5 and a small ε₂."]}, "run_times": {"this_property": ["r²SCAN single point with independent-particle optics (17 atoms, 6×6×6 k-mesh, 334 bands, k·p interpolation between the k-points): 5.0 min on 4 vCPUs (Intel Xeon)."]}}